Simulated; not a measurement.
{"formula": "La2Ni4Ga3", "space_group": "Cmce", "property": "optical response and colour of a metal", "method": {"name": "r²SCAN", "program": "dft", "known_error": "In our tests on 21 metals, its reflectance near 633 nm missed the measured one by 4 percentage points in the median, but by 19 to 28 in copper, TiN and AuAl₂, and in an earlier test by 38 in VN."}, "notes": ["The spectrum is that of independent particles, without local fields or spin–orbit coupling. The free electrons' damping isn't calculated, but taken as 0.1 eV. The transitions between bands are smeared by 0.1 eV, and their lifetimes, which would smooth peaks and dips, are left out.", "A reflectance is a flat surface's at normal incidence, and the colour is that of its mirror reflection in daylight. They and ε are means over polarisations. The film is free-standing and has that mean ε, and the sunlight is AM1.5G. The sphere is far smaller than the wavelength, and a value for a range is a mean over photon energy.", "r²SCAN misplaces the f levels of La, so the transitions from or to them are unreliable.", "The lowest plasmon is taken as the first energy at which ε₁ rises through zero with an ε₂ under 2, or under 5 if that zero is sharp. The strongest peak of energy loss can lie far higher. Over 8 eV ε₁ often grazes zero, so the plasmon can be many eV wide, and another zero could have counted. Its energy hasn't been tested against measurement."], "structure": {"cell": {"a": 5.624, "b": 15.547, "c": 6.882}, "sites": [["La", "8f", 0, 0.1064, 0.4228], ["Ni", "8e", 0.25, 0.4249, 0.25], ["Ni", "8f", 0, 0.1716, 0.0052], ["Ga", "4a", 0, 0, 0], ["Ga", "8e", 0.25, 0.2654, 0.25]], "relaxed_in": "r²SCAN", "starting_structure": "a calculated one from the Alexandria database"}, "values": {"unscreened_plasma_energy_of_free_electrons_eV": 2.63, "least_unscreened_plasma_energy_over_polarisations_eV": 2.39, "polarisation_of_plasmon_and_onset": "along a", "lowest_plasmon_eV": 13.62, "interband_onset_eV": null, "reflectance_percent": {"450 nm": 50, "550 nm": 54, "633 nm": 57, "650 nm": 56}, "permittivity_at_633_nm": {"ε1": -1.3, "ε2": 22}, "interband_ε2": {"0.5 eV": 79, "0.75 eV": 56, "1 eV": 39, "1.25 eV": 26, "1.5 eV": 25, "2 eV": 22, "3 eV": 14, "5 eV": 8.7}, "plasmonic_quality_−ε1/ε2_at_633_nm": 0.06, "colour_CIELAB": {"L*": 79, "a*": 1, "b*": 3, "C*": 4}, "sunlight_absorbed_by_an_opaque_piece_percent": 42, "daylight_through_a_10_nm_film_percent": 23, "width_of_hyperbolic_range_eV": 0.0, "absorption_of_a_small_sphere_in_water_um2_per_um3": {"400 to 700 nm": 15, "700 to 1350 nm": 5.2}, "mean_interband_ε2_from_800_to_2500_nm": 42}, "ground_state": {"method": "r²SCAN", "program": "dft", "energy_above_hull_meV_per_atom": 78, "magnetic_order": "none"}, "notes_on_the_results": {"notes": ["The free electrons' plasma energy is 2.63 eV (2.8 along a, 2.4 along b and 2.7 along c). The plasmon is given for light polarised along a, where the crystal conducts best. That polarisation's ε₁ first rises through zero at 1.51 eV, but with an ε₂ of 21 that is too damped to count as a plasmon. The lowest zero that is sharp, or has little loss, is the plasmon at 13.62 eV.", "For light polarised along a, the ε₂ of the transitions between bands is already over 1 at 0.3 eV, the lowest energy that is looked at, so no onset is given. A clear window, in which it stays under 1 just above the plasmon, is looked for only where the plasmon lies under 5 eV.", "At 633 nm, depending on the polarisation, it reflects 56% along a, 55% along b and 58% along c, a contrast of 3 points.", "The absorption of a small sphere of it in water has no strong, clear peak between 0.5 and 5 eV, but rises to 61 μm² per μm³ by 5 eV. The sphere's plasmon needs ε₁ near −3.5 and a small ε₂.", "From 1.25 eV to 1.95 eV, ε₁ is negative for one polarisation and positive for another, and that is the widest of several such stretches. But to count as hyperbolic it has to be larger in size than ε₂ in both, and no such range is 0.05 eV wide. Within that stretch it comes nearest at 1.44 eV, where ε is −2.4 + 20i along a, 1.1 + 27i along b and 3.1 + 28i along c."]}, "run_times": {"this_property": ["r²SCAN single point with independent-particle optics (18 atoms, 216 k-points, 108-point k-mesh for the optics, 312 bands, k·p interpolation between the k-points): 82 s on 16 vCPUs (AMD EPYC)."]}}